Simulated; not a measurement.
{"material": "amorphous Zn₀.₉Al₀.₁O₁.₀₅ on 4H-SiC", "family": "amorphous insulators on GaN and silicon carbide", "design": {"channel": "4H-SiC", "host": "Zn", "guest": "Al", "share": 0.1, "nitrogen": 0}, "what": "one periodic stack of amorphous Zn₀.₉Al₀.₁O₁.₀₅ and 4H-SiC(0001), with two interfaces", "formula": "Al6Zn57C120H24O78Si120", "method": "Quenched from the melt with the learned potential PET-MAD, and partly relaxed in r²SCAN with the channel's inner planes held. The barriers use this stack's line-up, HSE06 edges for the channel, and dielectric-dependent PBE0 edges for the vibrating glass. The channel is two mirrored halves, whose backs are capped with hydrogen and face each other across a gap.", "check_against_measurements": {"summary": "Barriers for holes were compared with 18 photoemission values from three groups, mostly of simple oxides on GaN. A change of insulator within one group's values was 0.63 eV off, against 1.03 eV for predicting no change, but among the metal oxides alone it was hardly better than predicting no change. Barriers for electrons failed the same check (1.6 eV off, no better than no change), and oxynitrides, the interface's own dipole and the other properties are unchecked.", "properties": {"barrier for holes": {"bar": "missed, with an error in a change of 0.63 eV, where 0.5 was allowed and predicting no change gives 1.03", "least_change_taken_as_resolved": "0.65 eV"}}, "failed": {"barrier for electrons": "an error in a change of 1.63 eV, against a bar of 0.50 and 1.60 for predicting no change"}}, "known_limit": "Against 12 measured cases on GaN and SiC, ten of this method's conduction edges were within about 0.8 eV, as often high as low. MgO's was about 3 eV too low, and that of an oxide of Al and Ti 1.5 eV too high. So a change in the barrier for electrons between insulators was no better than predicting none.", "caveats": ["By our own rule, a cell is partly crystallised if its cations' strongest Bragg peak is over half a perfect crystal's. Glassy ones have 0.15 to 0.4 of it, and some lie between.", "The hybrid's gaps of these glasses can miss those of real films by about 2 eV either way. Silica's is 9.9 eV against a measured 8.9 (Afanas'ev and Stesmans, 2000), and MgO's barriers on GaN are 2.3 eV for holes and 0.1 for electrons, against a measured 1.2 and 2.8 (Supardan and colleagues, 2019)."], "quench_ps": 14.1, "partly_crystallised": false, "strongest_bragg_peak_of_the_cations": 0.163, "barriers_ev": {"electrons": -1.929, "holes": 2.135}, "r2scan_gap_at_one_k_point_ev": 0.919, "largest_force_left_ev_angstrom": 0.611, "structure_from_learned_potential": {"lattice_angstrom": [[9.228, 5.328, 0.0], [-9.228, 5.328, 0.0], [0.0, 0.0, 47.973]], "sites_fractional": [["Si", 0.0006, 0.4993, 0.5717], ["Si", 0.1681, 0.8383, 0.5719], ["Si", 0.0, 0.0019, 0.571], ["Si", 0.1704, 0.3351, 0.5722], ["Si", 0.3353, 0.6694, 0.5715], ["Si", 0.3367, 0.1687, 0.5706], ["Si", 0.5013, 0.5028, 0.5721], ["Si", 0.6706, 0.8377, 0.572], ["Si", 0.5022, 0.004, 0.5718], ["Si", 0.6675, 0.3365, 0.5707], ["Si", 0.8388, 0.6707, 0.5713], ["Si", 0.8351, 0.1689, 0.5711], ["C", 0.1667, 0.6687, 0.5591], ["C", 0.3352, 0.0013, 0.5581], ["C", 0.1687, 0.1685, 0.5583], ["C", 0.3354, 0.5026, 0.5584], ["C", 0.5023, 0.8361, 0.5587], ["C", 0.5014, 0.3366, 0.5578], ["C", 0.6695, 0.6693, 0.5591], ["C", 0.8346, 0.0025, 0.5579], ["C", 0.6682, 0.1695, 0.5581], ["C", 0.8362, 0.502, 0.5581], ["C", 0.0024, 0.8365, 0.5578], ["C", 0.0031, 0.3352, 0.5585], ["Si", 0.1663, 0.6669, 0.5193], ["Si", 0.3335, 0.9999, 0.5189], ["Si", 0.1669, 0.1671, 0.519], ["Si", 0.3337, 0.5003, 0.5191], ["Si", 0.5004, 0.8338, 0.5192], ["Si", 0.5001, 0.334, 0.5188], ["Si", 0.667, 0.6671, 0.5193], ["Si", 0.8333, 0.0002, 0.5188], ["Si", 0.6667, 0.167, 0.5189], ["Si", 0.834, 0.5003, 0.5189], ["Si", 0.0004, 0.8338, 0.5188], ["Si", 0.0007, 0.3338, 0.519], ["C", 0.1667, 0.5, 0.5057], ["C", 0.3333, 0.8333, 0.5057], ["C", 0.1667, 1.0, 0.5057], ["C", 0.3333, 0.3333, 0.5057], ["C", 0.5, 0.6667, 0.5057], ["C", 0.5, 0.1667, 0.5057], ["C", 0.6667, 0.5, 0.5057], ["C", 0.8333, 0.8333, 0.5057], ["C", 0.6667, 1.0, 0.5057], ["C", 0.8333, 0.3333, 0.5057], ["C", 0.0, 0.6667, 0.5057], ["C", 0.0, 0.1667, 0.5057], ["Si", 0.1667, 0.5, 0.4663], ["Si", 0.3333, 0.8333, 0.4663], ["Si", 0.1667, 1.0, 0.4663], ["Si", 0.3333, 0.3333, 0.4663], ["Si", 0.5, 0.6667, 0.4663], ["Si", 0.5, 0.1667, 0.4663], ["Si", 0.6667, 0.5, 0.4663], ["Si", 0.8333, 0.8333, 0.4663], ["Si", 0.6667, 1.0, 0.4663], ["Si", 0.8333, 0.3333, 0.4663], ["Si", 0.0, 0.6667, 0.4663], ["Si", 0.0, 0.1667, 0.4663], ["C", 0.1667, 0.6667, 0.4531], ["C", 0.3333, 0.0, 0.4531], ["C", 0.1667, 0.1667, 0.4531], ["C", 0.3333, 0.5, 0.4531], ["C", 0.5, 0.8333, 0.4531], ["C", 0.5, 0.3333, 0.4531], ["C", 0.6667, 0.6667, 0.4531], ["C", 0.8333, 0.0, 0.4531], ["C", 0.6667, 0.1667, 0.4531], ["C", 0.8333, 0.5, 0.4531], ["C", 0.0, 0.8333, 0.4531], ["C", 0.0, 0.3333, 0.4531], ["Si", 0.1667, 0.6667, 0.4138], ["Si", 0.3333, 0.0, 0.4138], ["Si", 0.1667, 0.1667, 0.4138], ["Si", 0.3333, 0.5, 0.4138], ["Si", 0.5, 0.8333, 0.4138], ["Si", 0.5, 0.3333, 0.4138], ["Si", 0.6667, 0.6667, 0.4138], ["Si", 0.8333, 0.0, 0.4138], ["Si", 0.6667, 0.1667, 0.4138], ["Si", 0.8333, 0.5, 0.4138], ["Si", 0.0, 0.8333, 0.4138], ["Si", 0.0, 0.3333, 0.4138], ["C", 1.0, 0.5, 0.4008], ["C", 0.1667, 0.8333, 0.4008], ["C", 0.0, 0.0, 0.4008], ["C", 0.1667, 0.3333, 0.4008], ["C", 0.3333, 0.6667, 0.4008], ["C", 0.3333, 0.1667, 0.4008], ["C", 0.5, 0.5, 0.4008], ["C", 0.6667, 0.8333, 0.4008], ["C", 0.5, 1.0, 0.4008], ["C", 0.6667, 0.3333, 0.4008], ["C", 0.8333, 0.6667, 0.4008], ["C", 0.8333, 0.1667, 0.4008], ["Si", 1.0, 0.5, 0.3613], ["Si", 0.1667, 0.8333, 0.3613], ["Si", 0.0, 0.0, 0.3613], ["Si", 0.1667, 0.3333, 0.3613], ["Si", 0.3333, 0.6667, 0.3613], ["Si", 0.3333, 0.1667, 0.3613], ["Si", 0.5, 0.5, 0.3613], ["Si", 0.6667, 0.8333, 0.3613], ["Si", 0.5, 1.0, 0.3613], ["Si", 0.6667, 0.3333, 0.3613], ["Si", 0.8333, 0.6667, 0.3613], ["Si", 0.8333, 0.1667, 0.3613], ["C", 0.1667, 0.6667, 0.3482], ["C", 0.3333, 0.0, 0.3482], ["C", 0.1667, 0.1667, 0.3482], ["C", 0.3333, 0.5, 0.3482], ["C", 0.5, 0.8333, 0.3482], ["C", 0.5, 0.3333, 0.3482], ["C", 0.6667, 0.6667, 0.3482], ["C", 0.8333, 0.0, 0.3482], ["C", 0.6667, 0.1667, 0.3482], ["C", 0.8333, 0.5, 0.3482], ["C", 0.0, 0.8333, 0.3482], ["C", 0.0, 0.3333, 0.3482], ["H", 0.1667, 0.6667, 0.3258], ["H", 0.3333, 0.0, 0.3258], ["H", 0.1667, 0.1667, 0.3258], ["H", 0.3333, 0.5, 0.3258], ["H", 0.5, 0.8333, 0.3258], ["H", 0.5, 0.3333, 0.3258], ["H", 0.6667, 0.6667, 0.3258], ["H", 0.8333, 0.0, 0.3258], ["H", 0.6667, 0.1667, 0.3258], ["H", 0.8333, 0.5, 0.3258], ["H", 0.0, 0.8333, 0.3258], ["H", 0.0, 0.3333, 0.3258], ["Si", 0.0005, 0.504, 0.9997], ["Si", 0.1667, 0.835, 0.0001], ["Si", 0.9993, 0.002, 0.9995], ["Si", 0.1693, 0.3382, 0.0], ["Si", 0.3321, 0.6693, 0.9991], ["Si", 0.3332, 0.1673, 0.9996], ["Si", 0.5016, 0.5018, 0.0001], ["Si", 0.6625, 0.8336, 0.9994], ["Si", 0.5013, 0.0022, 0.9998], ["Si", 0.6672, 0.336, 0.9992], ["Si", 0.8337, 0.6701, 0.999], ["Si", 0.8357, 0.1701, 0.9991], ["C", 0.1659, 0.6687, 0.0133], ["C", 0.3337, 0.0014, 0.0131], ["C", 0.1668, 0.1689, 0.0128], ["C", 0.3352, 0.503, 0.0132], ["C", 0.4983, 0.8351, 0.0132], ["C", 0.5001, 0.3337, 0.0129], ["C", 0.6679, 0.6685, 0.0131], ["C", 0.8327, 0.002, 0.0126], ["C", 0.6687, 0.1697, 0.0127], ["C", 0.833, 0.503, 0.0127], ["C", 0.9995, 0.8352, 0.0128], ["C", 0.0014, 0.3366, 0.0128], ["Si", 0.1666, 0.667, 0.0523], ["Si", 0.3334, 0.0001, 0.0523], ["Si", 0.1667, 0.167, 0.0522], ["Si", 0.3337, 0.5006, 0.0522], ["Si", 0.4996, 0.8335, 0.0522], ["Si", 0.5001, 0.3333, 0.0522], ["Si", 0.6671, 0.667, 0.0522], ["Si", 0.8331, 0.0004, 0.052], ["Si", 0.6672, 0.1672, 0.0521], ["Si", 0.8331, 0.5007, 0.0521], ["Si", 0.9995, 0.8334, 0.0522], ["Si", 0.0002, 0.3339, 0.0522], ["C", 0.1667, 0.5, 0.0655], ["C", 0.3333, 0.8333, 0.0655], ["C", 0.1667, 1.0, 0.0655], ["C", 0.3333, 0.3333, 0.0655], ["C", 0.5, 0.6667, 0.0655], ["C", 0.5, 0.1667, 0.0655], ["C", 0.6667, 0.5, 0.0655], ["C", 0.8333, 0.8333, 0.0655], ["C", 0.6667, 1.0, 0.0655], ["C", 0.8333, 0.3333, 0.0655], ["C", 0.0, 0.6667, 0.0655], ["C", 0.0, 0.1667, 0.0655], ["Si", 0.1667, 0.5, 0.105], ["Si", 0.3333, 0.8333, 0.105], ["Si", 0.1667, 1.0, 0.105], ["Si", 0.3333, 0.3333, 0.105], ["Si", 0.5, 0.6667, 0.105], ["Si", 0.5, 0.1667, 0.105], ["Si", 0.6667, 0.5, 0.105], ["Si", 0.8333, 0.8333, 0.105], ["Si", 0.6667, 1.0, 0.105], ["Si", 0.8333, 0.3333, 0.105], ["Si", 0.0, 0.6667, 0.105], ["Si", 0.0, 0.1667, 0.105], ["C", 0.1667, 0.6667, 0.1181], ["C", 0.3333, 0.0, 0.1181], ["C", 0.1667, 0.1667, 0.1181], ["C", 0.3333, 0.5, 0.1181], ["C", 0.5, 0.8333, 0.1181], ["C", 0.5, 0.3333, 0.1181], ["C", 0.6667, 0.6667, 0.1181], ["C", 0.8333, 0.0, 0.1181], ["C", 0.6667, 0.1667, 0.1181], ["C", 0.8333, 0.5, 0.1181], ["C", 0.0, 0.8333, 0.1181], ["C", 0.0, 0.3333, 0.1181], ["Si", 0.1667, 0.6667, 0.1575], ["Si", 0.3333, 0.0, 0.1575], ["Si", 0.1667, 0.1667, 0.1575], ["Si", 0.3333, 0.5, 0.1575], ["Si", 0.5, 0.8333, 0.1575], ["Si", 0.5, 0.3333, 0.1575], ["Si", 0.6667, 0.6667, 0.1575], ["Si", 0.8333, 0.0, 0.1575], ["Si", 0.6667, 0.1667, 0.1575], ["Si", 0.8333, 0.5, 0.1575], ["Si", 0.0, 0.8333, 0.1575], ["Si", 0.0, 0.3333, 0.1575], ["C", 1.0, 0.5, 0.1705], ["C", 0.1667, 0.8333, 0.1705], ["C", 0.0, 0.0, 0.1705], ["C", 0.1667, 0.3333, 0.1705], ["C", 0.3333, 0.6667, 0.1705], ["C", 0.3333, 0.1667, 0.1705], ["C", 0.5, 0.5, 0.1705], ["C", 0.6667, 0.8333, 0.1705], ["C", 0.5, 1.0, 0.1705], ["C", 0.6667, 0.3333, 0.1705], ["C", 0.8333, 0.6667, 0.1705], ["C", 0.8333, 0.1667, 0.1705], ["Si", 1.0, 0.5, 0.2099], ["Si", 0.1667, 0.8333, 0.2099], ["Si", 0.0, 0.0, 0.2099], ["Si", 0.1667, 0.3333, 0.2099], ["Si", 0.3333, 0.6667, 0.2099], ["Si", 0.3333, 0.1667, 0.2099], ["Si", 0.5, 0.5, 0.2099], ["Si", 0.6667, 0.8333, 0.2099], ["Si", 0.5, 1.0, 0.2099], ["Si", 0.6667, 0.3333, 0.2099], ["Si", 0.8333, 0.6667, 0.2099], ["Si", 0.8333, 0.1667, 0.2099], ["C", 0.1667, 0.6667, 0.2231], ["C", 0.3333, 0.0, 0.2231], ["C", 0.1667, 0.1667, 0.2231], ["C", 0.3333, 0.5, 0.2231], ["C", 0.5, 0.8333, 0.2231], ["C", 0.5, 0.3333, 0.2231], ["C", 0.6667, 0.6667, 0.2231], ["C", 0.8333, 0.0, 0.2231], ["C", 0.6667, 0.1667, 0.2231], ["C", 0.8333, 0.5, 0.2231], ["C", 0.0, 0.8333, 0.2231], ["C", 0.0, 0.3333, 0.2231], ["H", 0.1667, 0.6667, 0.2454], ["H", 0.3333, 0.0, 0.2454], ["H", 0.1667, 0.1667, 0.2454], ["H", 0.3333, 0.5, 0.2454], ["H", 0.5, 0.8333, 0.2454], ["H", 0.5, 0.3333, 0.2454], ["H", 0.6667, 0.6667, 0.2454], ["H", 0.8333, 0.0, 0.2454], ["H", 0.6667, 0.1667, 0.2454], ["H", 0.8333, 0.5, 0.2454], ["H", 0.0, 0.8333, 0.2454], ["H", 0.0, 0.3333, 0.2454], ["Zn", 0.4673, 0.2003, 0.741], ["O", 0.3886, 0.8079, 0.8113], ["O", 0.1713, 0.3418, 0.9656], ["O", 0.2778, 0.1327, 0.7214], ["Zn", 0.0078, 0.6706, 0.6266], ["Zn", 0.7836, 0.7572, 0.6988], ["O", 0.2806, 0.9632, 0.8487], ["O", 0.6616, 0.1799, 0.907], ["Zn", 0.1713, 0.894, 0.8866], ["O", 0.5056, 0.9274, 0.8683], ["Al", 0.4987, 0.0706, 0.8874], ["O", 0.3436, 0.0005, 0.9081], ["Zn", 0.0182, 0.6726, 0.9448], ["O", 0.2245, 0.5355, 0.8649], ["O", 0.5093, 0.8417, 0.6628], ["O", 0.383, 0.4864, 0.9105], ["Zn", 0.129, 0.5125, 0.6871], ["O", 0.0051, 0.3634, 0.8137], ["O", 0.2284, 0.4513, 0.6613], ["O", 0.1837, 0.235, 0.8514], ["Zn", 0.3614, 0.3319, 0.7882], ["Zn", 0.3316, 0.9909, 0.9471], ["Al", 0.7121, 0.514, 0.7723], ["Zn", 0.4677, 0.0025, 0.8314], ["Zn", 0.6725, 0.5245, 0.6251], ["Zn", 0.9589, 0.0354, 0.8954], ["Zn", 0.1904, 0.403, 0.8335], ["O", 0.7194, 0.6864, 0.789], ["O", 0.7283, 0.6189, 0.7384], ["O", 0.3858, 0.4853, 0.7273], ["O", 0.1814, 0.3425, 0.6061], ["O", 0.9542, 0.4808, 0.7012], ["O", 0.7349, 0.1459, 0.7068], ["O", 0.5179, 0.2204, 0.8655], ["O", 0.6758, 0.8505, 0.6062], ["Zn", 0.2192, 0.2868, 0.731], ["O", 0.0274, 0.7033, 0.9052], ["O", 0.837, 0.673, 0.9641], ["Zn", 0.6719, 0.894, 0.8718], ["O", 0.5971, 0.3509, 0.7077], ["Zn", 0.2962, 0.7275, 0.8496], ["O", 0.4117, 0.216, 0.8107], ["O", 0.336, 0.6738, 0.6056], ["O", 0.2141, 0.5655, 0.7614], ["O", 0.1969, 0.1443, 0.6535], ["Zn", 0.7202, 0.2294, 0.7789], ["Zn", 0.3383, 0.3295, 0.6289], ["O", 0.3241, 0.6651, 0.9659], ["O", 0.6913, 0.5386, 0.9052], ["Zn", 0.9818, 0.0986, 0.7742], ["Zn", 0.6012, 0.0529, 0.6751], ["Zn", 0.0798, 0.9601, 0.7258], ["O", 0.5225, 0.3885, 0.7597], ["O", 0.6568, 0.1427, 0.8159], ["O", 0.8479, 0.6694, 0.6053], ["O", 0.8463, 0.0871, 0.8656], ["O", 0.9989, 0.4921, 0.6069], ["Zn", 0.7968, 0.3468, 0.7223], ["O", 0.1723, 0.2721, 0.7706], ["Zn", 0.7411, 0.797, 0.7531], ["Zn", 0.0956, 0.2371, 0.6667], ["O", 0.5015, 0.4997, 0.6063], ["Zn", 0.5407, 0.5869, 0.8886], ["O", 0.6677, 0.3393, 0.9649], ["O", 0.9627, 0.9212, 0.7589], ["O", 0.0855, 0.6664, 0.844], ["Zn", 0.3083, 0.8194, 0.6715], ["O", 0.6344, 0.7053, 0.858], ["Zn", 0.8191, 0.871, 0.9462], ["Zn", 0.3227, 0.172, 0.8471], ["Al", 0.355, 0.6315, 0.7361], ["O", 0.7903, 0.5398, 0.6576], ["Al", 0.5591, 0.4917, 0.7228], ["O", 0.5048, 0.4996, 0.9662], ["O", 0.5039, 0.0146, 0.9659], ["O", 0.5029, 0.0071, 0.6059], ["Zn", 0.6822, 0.379, 0.8855], ["Zn", 0.8513, 0.2459, 0.8865], ["O", 0.0066, 0.9058, 0.871], ["Zn", 0.9271, 0.8411, 0.7984], ["Zn", 0.4539, 0.6506, 0.6799], ["O", 0.899, 0.0188, 0.811], ["O", 0.5952, 0.6041, 0.6906], ["O", 0.9943, 0.0009, 0.6048], ["O", 0.5375, 0.0773, 0.7561], ["Zn", 0.1842, 0.5108, 0.6263], ["O", 0.1664, 0.8356, 0.9661], ["O", 0.1244, 0.6715, 0.6577], ["Zn", 0.0435, 0.5516, 0.8815], ["Zn", 0.196, 0.375, 0.8923], ["Zn", 0.011, 0.3507, 0.9458], ["O", 0.8589, 0.178, 0.762], ["O", 0.6672, 0.3408, 0.6047], ["Zn", 0.8436, 0.0129, 0.6261], ["Al", 0.6497, 0.3754, 0.6718], ["Zn", 0.497, 0.1588, 0.6302], ["O", 0.8823, 0.0869, 0.6628], ["O", 0.1611, 0.8455, 0.6061], ["Zn", 0.0496, 0.3752, 0.7726], ["O", 0.7916, 0.4082, 0.7595], ["Zn", 0.5978, 0.6333, 0.8212], ["Zn", 0.1729, 0.1721, 0.9467], ["Zn", 0.3364, 0.6253, 0.7931], ["O", 0.7476, 0.4764, 0.8093], ["O", 0.999, 0.004, 0.9654], ["Zn", 0.3767, 0.5519, 0.9458], ["O", 0.9848, 0.8287, 0.6959], ["Zn", 0.6046, 0.2995, 0.8254], ["O", 0.7846, 0.8589, 0.9071], ["O", 0.4025, 0.0259, 0.6679], ["Zn", 0.6695, 0.1712, 0.9467], ["O", 0.3117, 0.6777, 0.7035], ["O", 0.6882, 0.2433, 0.6562], ["O", 0.9987, 0.5067, 0.9656], ["O", 0.8377, 0.1712, 0.605], ["O", 0.654, 0.8286, 0.9662], ["Zn", 0.9237, 0.4916, 0.8265], ["Zn", 0.1585, 0.0088, 0.6246], ["O", 0.5079, 0.7837, 0.7534], ["Zn", 0.4544, 0.9058, 0.777], ["O", 0.3895, 0.5034, 0.812], ["Zn", 0.0918, 0.8374, 0.8296], ["Zn", 0.0201, 0.047, 0.8422], ["O", 0.8461, 0.4026, 0.8643], ["Zn", 0.5029, 0.8388, 0.6234], ["Zn", 0.8195, 0.318, 0.6255], ["O", 0.3401, 0.1662, 0.6047], ["O", 0.0196, 0.3894, 0.9072], ["Zn", 0.8588, 0.73, 0.8926], ["Zn", 0.3325, 0.1512, 0.6813], ["Zn", 0.9619, 0.6466, 0.685], ["Al", 0.868, 0.0926, 0.6994], ["O", 0.119, 0.1881, 0.911], ["Zn", 0.6752, 0.0158, 0.7397], ["O", 0.7734, 0.9235, 0.7177], ["O", 0.3239, 0.157, 0.9655], ["O", 0.8409, 0.1837, 0.9648], ["O", 0.4862, 0.3227, 0.6537], ["Zn", 0.6623, 0.5008, 0.9455], ["O", 0.0506, 0.2132, 0.7074], ["Zn", 0.8454, 0.1596, 0.8253]]}, "structure_after_r2scan": {"lattice_angstrom": [[9.228, 5.328, 0.0], [-9.228, 5.328, 0.0], [0.0, 0.0, 47.973]], "sites_fractional": [["Si", 0.9992, 0.4977, 0.5712], ["Si", 0.1682, 0.8369, 0.5714], ["Si", 0.9985, 0.9997, 0.5705], ["Si", 0.169, 0.3317, 0.5711], ["Si", 0.3328, 0.6664, 0.5716], ["Si", 0.3352, 0.1668, 0.57], ["Si", 0.4991, 0.5007, 0.5716], ["Si", 0.6684, 0.834, 0.5717], ["Si", 0.5014, 0.0021, 0.5717], ["Si", 0.6657, 0.3347, 0.5703], ["Si", 0.8381, 0.6691, 0.5711], ["Si", 0.8341, 0.1672, 0.5709], ["C", 0.1658, 0.667, 0.5591], ["C", 0.3351, 0.0002, 0.558], ["C", 0.1672, 0.1656, 0.5579], ["C", 0.3337, 0.501, 0.5582], ["C", 0.5004, 0.8336, 0.559], ["C", 0.5001, 0.335, 0.5578], ["C", 0.6685, 0.6671, 0.559], ["C", 0.8327, 0.0004, 0.558], ["C", 0.6673, 0.1681, 0.5583], ["C", 0.8346, 0.5003, 0.5582], ["C", 0.0017, 0.8348, 0.5578], ["C", 0.0018, 0.3334, 0.5584], ["Si", 0.1663, 0.6666, 0.5191], ["Si", 0.3335, 0.9997, 0.5187], ["Si", 0.1667, 0.1664, 0.5187], ["Si", 0.3336, 0.5002, 0.5189], ["Si", 0.5, 0.8333, 0.5191], ["Si", 0.4999, 0.3337, 0.5186], ["Si", 0.6669, 0.6667, 0.5192], ["Si", 0.833, 0.9999, 0.5187], ["Si", 0.6665, 0.1667, 0.5188], ["Si", 0.8337, 0.5, 0.5187], ["Si", 0.0002, 0.8335, 0.5187], ["Si", 0.0003, 0.3334, 0.5188], ["C", 0.1667, 0.5, 0.5057], ["C", 0.3333, 0.8333, 0.5057], ["C", 0.1667, 1.0, 0.5057], ["C", 0.3333, 0.3333, 0.5057], ["C", 0.5, 0.6667, 0.5057], ["C", 0.5, 0.1667, 0.5057], ["C", 0.6667, 0.5, 0.5057], ["C", 0.8333, 0.8333, 0.5057], ["C", 0.6667, 1.0, 0.5057], ["C", 0.8333, 0.3333, 0.5057], ["C", 0.0, 0.6667, 0.5057], ["C", 0.0, 0.1667, 0.5057], ["Si", 0.1667, 0.5, 0.4663], ["Si", 0.3333, 0.8333, 0.4663], ["Si", 0.1667, 1.0, 0.4663], ["Si", 0.3333, 0.3333, 0.4663], ["Si", 0.5, 0.6667, 0.4663], ["Si", 0.5, 0.1667, 0.4663], ["Si", 0.6667, 0.5, 0.4663], ["Si", 0.8333, 0.8333, 0.4663], ["Si", 0.6667, 1.0, 0.4663], ["Si", 0.8333, 0.3333, 0.4663], ["Si", 0.0, 0.6667, 0.4663], ["Si", 0.0, 0.1667, 0.4663], ["C", 0.1667, 0.6667, 0.4531], ["C", 0.3333, 0.0, 0.4531], ["C", 0.1667, 0.1667, 0.4531], ["C", 0.3333, 0.5, 0.4531], ["C", 0.5, 0.8333, 0.4531], ["C", 0.5, 0.3333, 0.4531], ["C", 0.6667, 0.6667, 0.4531], ["C", 0.8333, 0.0, 0.4531], ["C", 0.6667, 0.1667, 0.4531], ["C", 0.8333, 0.5, 0.4531], ["C", 0.0, 0.8333, 0.4531], ["C", 0.0, 0.3333, 0.4531], ["Si", 0.1667, 0.6667, 0.4138], ["Si", 0.3333, 0.0, 0.4138], ["Si", 0.1667, 0.1667, 0.4138], ["Si", 0.3333, 0.5, 0.4138], ["Si", 0.5, 0.8333, 0.4138], ["Si", 0.5, 0.3333, 0.4138], ["Si", 0.6667, 0.6667, 0.4138], ["Si", 0.8333, 0.0, 0.4138], ["Si", 0.6667, 0.1667, 0.4138], ["Si", 0.8333, 0.5, 0.4138], ["Si", 0.0, 0.8333, 0.4138], ["Si", 0.0, 0.3333, 0.4138], ["C", 1.0, 0.5, 0.4008], ["C", 0.1667, 0.8333, 0.4008], ["C", 0.0, 0.0, 0.4008], ["C", 0.1667, 0.3333, 0.4008], ["C", 0.3333, 0.6667, 0.4008], ["C", 0.3333, 0.1667, 0.4008], ["C", 0.5, 0.5, 0.4008], ["C", 0.6667, 0.8333, 0.4008], ["C", 0.5, 1.0, 0.4008], ["C", 0.6667, 0.3333, 0.4008], ["C", 0.8333, 0.6667, 0.4008], ["C", 0.8333, 0.1667, 0.4008], ["Si", 1.0, 0.5, 0.3613], ["Si", 0.1667, 0.8333, 0.3613], ["Si", 0.0, 0.0, 0.3613], ["Si", 0.1667, 0.3333, 0.3613], ["Si", 0.3333, 0.6667, 0.3613], ["Si", 0.3333, 0.1667, 0.3613], ["Si", 0.5, 0.5, 0.3613], ["Si", 0.6667, 0.8333, 0.3613], ["Si", 0.5, 1.0, 0.3613], ["Si", 0.6667, 0.3333, 0.3613], ["Si", 0.8333, 0.6667, 0.3613], ["Si", 0.8333, 0.1667, 0.3613], ["C", 0.1667, 0.6667, 0.3482], ["C", 0.3333, 0.0, 0.3482], ["C", 0.1667, 0.1667, 0.3482], ["C", 0.3333, 0.5, 0.3482], ["C", 0.5, 0.8333, 0.3482], ["C", 0.5, 0.3333, 0.3482], ["C", 0.6667, 0.6667, 0.3482], ["C", 0.8333, 0.0, 0.3482], ["C", 0.6667, 0.1667, 0.3482], ["C", 0.8333, 0.5, 0.3482], ["C", 0.0, 0.8333, 0.3482], ["C", 0.0, 0.3333, 0.3482], ["H", 0.1667, 0.6667, 0.3258], ["H", 0.3333, 0.0, 0.3258], ["H", 0.1667, 0.1667, 0.3258], ["H", 0.3333, 0.5, 0.3258], ["H", 0.5, 0.8333, 0.3258], ["H", 0.5, 0.3333, 0.3258], ["H", 0.6667, 0.6667, 0.3258], ["H", 0.8333, 0.0, 0.3258], ["H", 0.6667, 0.1667, 0.3258], ["H", 0.8333, 0.5, 0.3258], ["H", 0.0, 0.8333, 0.3258], ["H", 0.0, 0.3333, 0.3258], ["Si", 0.9995, 0.5, 0.0002], ["Si", 0.165, 0.8322, 0.0006], ["Si", 0.9974, 0.9984, 0.0003], ["Si", 0.1689, 0.3345, 0.0005], ["Si", 0.3307, 0.6668, 0.9991], ["Si", 0.3345, 0.1657, 0.0004], ["Si", 0.5005, 0.4997, 0.0004], ["Si", 0.6607, 0.8315, 0.9998], ["Si", 0.5005, 0.9984, 0.0007], ["Si", 0.6664, 0.3323, 0.0001], ["Si", 0.8325, 0.6663, 0.0001], ["Si", 0.8346, 0.1657, 0.0001], ["C", 0.1646, 0.6661, 0.0132], ["C", 0.3329, 0.9988, 0.0133], ["C", 0.1664, 0.166, 0.0128], ["C", 0.3341, 0.5007, 0.013], ["C", 0.4966, 0.8316, 0.0135], ["C", 0.5003, 0.3327, 0.0132], ["C", 0.6668, 0.6664, 0.013], ["C", 0.8315, 0.9986, 0.0131], ["C", 0.668, 0.1666, 0.0131], ["C", 0.8327, 0.5, 0.0128], ["C", 0.9983, 0.8324, 0.0131], ["C", 0.0012, 0.3337, 0.0128], ["Si", 0.1665, 0.6666, 0.0524], ["Si", 0.3332, 0.9995, 0.0525], ["Si", 0.1665, 0.1665, 0.0524], ["Si", 0.3336, 0.5003, 0.0523], ["Si", 0.4992, 0.8328, 0.0524], ["Si", 0.5, 0.3332, 0.0524], ["Si", 0.6668, 0.6666, 0.0523], ["Si", 0.8328, 0.9997, 0.0523], ["Si", 0.667, 0.1666, 0.0524], ["Si", 0.8331, 0.5002, 0.0524], ["Si", 0.9993, 0.8329, 0.0525], ["Si", 0.0003, 0.3335, 0.0524], ["C", 0.1667, 0.5, 0.0655], ["C", 0.3333, 0.8333, 0.0655], ["C", 0.1667, 1.0, 0.0655], ["C", 0.3333, 0.3333, 0.0655], ["C", 0.5, 0.6667, 0.0655], ["C", 0.5, 0.1667, 0.0655], ["C", 0.6667, 0.5, 0.0655], ["C", 0.8333, 0.8333, 0.0655], ["C", 0.6667, 1.0, 0.0655], ["C", 0.8333, 0.3333, 0.0655], ["C", 0.0, 0.6667, 0.0655], ["C", 0.0, 0.1667, 0.0655], ["Si", 0.1667, 0.5, 0.105], ["Si", 0.3333, 0.8333, 0.105], ["Si", 0.1667, 1.0, 0.105], ["Si", 0.3333, 0.3333, 0.105], ["Si", 0.5, 0.6667, 0.105], ["Si", 0.5, 0.1667, 0.105], ["Si", 0.6667, 0.5, 0.105], ["Si", 0.8333, 0.8333, 0.105], ["Si", 0.6667, 1.0, 0.105], ["Si", 0.8333, 0.3333, 0.105], ["Si", 0.0, 0.6667, 0.105], ["Si", 0.0, 0.1667, 0.105], ["C", 0.1667, 0.6667, 0.1181], ["C", 0.3333, 0.0, 0.1181], ["C", 0.1667, 0.1667, 0.1181], ["C", 0.3333, 0.5, 0.1181], ["C", 0.5, 0.8333, 0.1181], ["C", 0.5, 0.3333, 0.1181], ["C", 0.6667, 0.6667, 0.1181], ["C", 0.8333, 0.0, 0.1181], ["C", 0.6667, 0.1667, 0.1181], ["C", 0.8333, 0.5, 0.1181], ["C", 0.0, 0.8333, 0.1181], ["C", 0.0, 0.3333, 0.1181], ["Si", 0.1667, 0.6667, 0.1575], ["Si", 0.3333, 0.0, 0.1575], ["Si", 0.1667, 0.1667, 0.1575], ["Si", 0.3333, 0.5, 0.1575], ["Si", 0.5, 0.8333, 0.1575], ["Si", 0.5, 0.3333, 0.1575], ["Si", 0.6667, 0.6667, 0.1575], ["Si", 0.8333, 0.0, 0.1575], ["Si", 0.6667, 0.1667, 0.1575], ["Si", 0.8333, 0.5, 0.1575], ["Si", 0.0, 0.8333, 0.1575], ["Si", 0.0, 0.3333, 0.1575], ["C", 1.0, 0.5, 0.1705], ["C", 0.1667, 0.8333, 0.1705], ["C", 0.0, 0.0, 0.1705], ["C", 0.1667, 0.3333, 0.1705], ["C", 0.3333, 0.6667, 0.1705], ["C", 0.3333, 0.1667, 0.1705], ["C", 0.5, 0.5, 0.1705], ["C", 0.6667, 0.8333, 0.1705], ["C", 0.5, 1.0, 0.1705], ["C", 0.6667, 0.3333, 0.1705], ["C", 0.8333, 0.6667, 0.1705], ["C", 0.8333, 0.1667, 0.1705], ["Si", 1.0, 0.5, 0.2099], ["Si", 0.1667, 0.8333, 0.2099], ["Si", 0.0, 0.0, 0.2099], ["Si", 0.1667, 0.3333, 0.2099], ["Si", 0.3333, 0.6667, 0.2099], ["Si", 0.3333, 0.1667, 0.2099], ["Si", 0.5, 0.5, 0.2099], ["Si", 0.6667, 0.8333, 0.2099], ["Si", 0.5, 1.0, 0.2099], ["Si", 0.6667, 0.3333, 0.2099], ["Si", 0.8333, 0.6667, 0.2099], ["Si", 0.8333, 0.1667, 0.2099], ["C", 0.1667, 0.6667, 0.2231], ["C", 0.3333, 0.0, 0.2231], ["C", 0.1667, 0.1667, 0.2231], ["C", 0.3333, 0.5, 0.2231], ["C", 0.5, 0.8333, 0.2231], ["C", 0.5, 0.3333, 0.2231], ["C", 0.6667, 0.6667, 0.2231], ["C", 0.8333, 0.0, 0.2231], ["C", 0.6667, 0.1667, 0.2231], ["C", 0.8333, 0.5, 0.2231], ["C", 0.0, 0.8333, 0.2231], ["C", 0.0, 0.3333, 0.2231], ["H", 0.1667, 0.6667, 0.2454], ["H", 0.3333, 0.0, 0.2454], ["H", 0.1667, 0.1667, 0.2454], ["H", 0.3333, 0.5, 0.2454], ["H", 0.5, 0.8333, 0.2454], ["H", 0.5, 0.3333, 0.2454], ["H", 0.6667, 0.6667, 0.2454], ["H", 0.8333, 0.0, 0.2454], ["H", 0.6667, 0.1667, 0.2454], ["H", 0.8333, 0.5, 0.2454], ["H", 0.0, 0.8333, 0.2454], ["H", 0.0, 0.3333, 0.2454], ["Zn", 0.4527, 0.176, 0.7406], ["O", 0.3739, 0.775, 0.8108], ["O", 0.172, 0.3345, 0.9655], ["O", 0.2724, 0.119, 0.7203], ["Zn", 0.0125, 0.6718, 0.6252], ["Zn", 0.7665, 0.7089, 0.6832], ["O", 0.26, 0.9086, 0.8523], ["O", 0.6655, 0.1772, 0.909], ["Zn", 0.1745, 0.8627, 0.8914], ["O", 0.5309, 0.9244, 0.8746], ["Al", 0.5027, 0.0546, 0.8914], ["O", 0.345, 0.9838, 0.9106], ["Zn", 0.0164, 0.6658, 0.9468], ["O", 0.1907, 0.5299, 0.8618], ["O", 0.5071, 0.8552, 0.6627], ["O", 0.3571, 0.4679, 0.9105], ["Zn", 0.1303, 0.5188, 0.6853], ["O", 0.9814, 0.3154, 0.8168], ["O", 0.1697, 0.4111, 0.6597], ["O", 0.1819, 0.2229, 0.8557], ["Zn", 0.3391, 0.2931, 0.7904], ["Zn", 0.333, 0.9895, 0.9497], ["Al", 0.6878, 0.4708, 0.7753], ["Zn", 0.4597, 0.9298, 0.8384], ["Zn", 0.6693, 0.523, 0.6231], ["Zn", 0.9583, 0.0023, 0.9025], ["Zn", 0.1743, 0.3809, 0.8357], ["O", 0.702, 0.6164, 0.7989], ["O", 0.7038, 0.5881, 0.7447], ["O", 0.3645, 0.4572, 0.7293], ["O", 0.1777, 0.3318, 0.6051], ["O", 0.9574, 0.4866, 0.7021], ["O", 0.7401, 0.1518, 0.7067], ["O", 0.5028, 0.1892, 0.8676], ["O", 0.6708, 0.8412, 0.6062], ["Zn", 0.2039, 0.2638, 0.7321], ["O", 0.0199, 0.6751, 0.9053], ["O", 0.8346, 0.6663, 0.9644], ["Zn", 0.6727, 0.865, 0.8776], ["O", 0.587, 0.3476, 0.7079], ["Zn", 0.2157, 0.6739, 0.8365], ["O", 0.3613, 0.1613, 0.8136], ["O", 0.33, 0.6669, 0.6061], ["O", 0.1849, 0.5251, 0.7633], ["O", 0.1846, 0.1293, 0.6537], ["Zn", 0.7058, 0.2157, 0.7823], ["Zn", 0.3311, 0.3242, 0.6279], ["O", 0.3189, 0.6599, 0.9657], ["O", 0.6781, 0.5126, 0.9065], ["Zn", 0.9728, 0.073, 0.7759], ["Zn", 0.608, 0.0686, 0.6738], ["Zn", 0.0615, 0.9739, 0.7218], ["O", 0.4999, 0.3523, 0.762], ["O", 0.626, 0.0774, 0.8161], ["O", 0.8481, 0.6669, 0.6054], ["O", 0.8439, 0.0605, 0.8664], ["O", 0.9964, 0.4911, 0.6068], ["Zn", 0.7934, 0.3498, 0.7212], ["O", 0.1568, 0.2423, 0.7717], ["Zn", 0.7563, 0.7788, 0.7392], ["Zn", 0.0682, 0.207, 0.6652], ["O", 0.4962, 0.4966, 0.6059], ["Zn", 0.5254, 0.556, 0.8918], ["O", 0.6676, 0.3321, 0.9657], ["O", 0.9453, 0.896, 0.7582], ["O", 0.0283, 0.6369, 0.8257], ["Zn", 0.3073, 0.8368, 0.6644], ["O", 0.6318, 0.6761, 0.862], ["Zn", 0.814, 0.8411, 0.9503], ["Zn", 0.2999, 0.1276, 0.852], ["Al", 0.3214, 0.5953, 0.7375], ["O", 0.7668, 0.5548, 0.6602], ["Al", 0.5412, 0.4744, 0.726], ["O", 0.5018, 0.4971, 0.9661], ["O", 0.5035, 0.0062, 0.9666], ["O", 0.5028, 0.0048, 0.6061], ["Zn", 0.6727, 0.3531, 0.8874], ["Zn", 0.8418, 0.2157, 0.8872], ["O", 0.9921, 0.8746, 0.8701], ["Zn", 0.8539, 0.8008, 0.7943], ["Zn", 0.4871, 0.7115, 0.6888], ["O", 0.9044, 0.9789, 0.8133], ["O", 0.5801, 0.6079, 0.697], ["O", 0.9916, 0.9966, 0.6046], ["O", 0.5258, 0.0585, 0.7569], ["Zn", 0.1759, 0.4938, 0.6241], ["O", 0.1613, 0.8329, 0.9662], ["O", 0.12, 0.6837, 0.6589], ["Zn", 0.0391, 0.5138, 0.887], ["Zn", 0.1861, 0.3175, 0.894], ["Zn", 0.0062, 0.3397, 0.9477], ["O", 0.8426, 0.1502, 0.7678], ["O", 0.6638, 0.3389, 0.6049], ["Zn", 0.8375, 0.0051, 0.6245], ["Al", 0.6375, 0.3774, 0.6719], ["Zn", 0.4956, 0.1616, 0.6284], ["O", 0.8561, 0.0604, 0.6627], ["O", 0.1652, 0.8438, 0.606], ["Zn", 0.0293, 0.3458, 0.7757], ["O", 0.781, 0.3868, 0.7589], ["Zn", 0.5649, 0.5833, 0.8274], ["Zn", 0.1707, 0.1613, 0.9493], ["Zn", 0.3485, 0.5997, 0.7904], ["O", 0.7047, 0.3785, 0.8082], ["O", 0.9954, 0.997, 0.9658], ["Zn", 0.3587, 0.532, 0.9473], ["O", 0.9576, 0.8207, 0.6955], ["Zn", 0.5517, 0.2192, 0.8266], ["O", 0.7847, 0.8329, 0.9096], ["O", 0.4099, 0.04, 0.6659], ["Zn", 0.6696, 0.1632, 0.9491], ["O", 0.3032, 0.6653, 0.7056], ["O", 0.6974, 0.2624, 0.6569], ["O", 0.9952, 0.4972, 0.9656], ["O", 0.836, 0.1684, 0.6052], ["O", 0.6514, 0.828, 0.9665], ["Zn", 0.8863, 0.4358, 0.828], ["Zn", 0.157, 0.0055, 0.6233], ["O", 0.465, 0.7323, 0.7583], ["Zn", 0.4478, 0.8864, 0.7777], ["O", 0.3678, 0.4677, 0.8142], ["Zn", 0.0513, 0.8015, 0.8408], ["Zn", 0.0055, 0.0445, 0.8484], ["O", 0.8456, 0.3868, 0.8679], ["Zn", 0.5001, 0.8328, 0.6225], ["Zn", 0.8184, 0.316, 0.6246], ["O", 0.3378, 0.1643, 0.6044], ["O", 0.0198, 0.3413, 0.9078], ["Zn", 0.8446, 0.6962, 0.8933], ["Zn", 0.3295, 0.1554, 0.6806], ["Zn", 0.9809, 0.66, 0.6896], ["Al", 0.8455, 0.0668, 0.6989], ["O", 0.1422, 0.1331, 0.9106], ["Zn", 0.6795, 0.0306, 0.7413], ["O", 0.7264, 0.9077, 0.7177], ["O", 0.3314, 0.1586, 0.9662], ["O", 0.8403, 0.1746, 0.9656], ["O", 0.4751, 0.323, 0.6539], ["Zn", 0.6558, 0.4867, 0.9474], ["O", 0.0284, 0.1469, 0.7093], ["Zn", 0.8192, 0.112, 0.8249]]}, "definitions": "The barrier for holes is the channel's valence edge less the insulator's, and that for electrons is the insulator's conduction edge less the channel's. By our own rule, the glass's valence edge passes over one filled level for every 20 anions, which in oxides usually puts it 0.2 to 0.7 eV under the highest, and with nitrogen can put it further. Its conduction edge passes over up to as many empty levels that are spread over fewer than ten atoms.", "run_times": ["r²SCAN and HSE06 on the channel's crystal (8 atoms): 8 s on 16 vCPUs (Intel Xeon).", "melt, quench and vibrations of the glass with PET-MAD, 6 runs (131 atoms): 2,830 to 7,394 s each on 4 vCPUs (AMD EPYC).", "r²SCAN relaxation of the glass in the DFT code, 6 runs (131 atoms): 247 to 919 s each on 16 vCPUs (AMD EPYC).", "levels of the glass in the DFT code, once with HSE06 and twice with dielectric-dependent PBE0, 6 runs (131 atoms): 426 to 666 s each on 16 vCPUs (AMD EPYC).", "melt and quench of the insulator on the channel with PET-MAD, 10 runs (309 atoms): 797 to 2,002 s each on 16 vCPUs (AMD EPYC, Intel Xeon).", "r²SCAN relaxation of the stack in the DFT code, 10 runs (405 atoms): 226 to 1,114 s each on 16 vCPUs (AMD EPYC, Intel Xeon)."]}